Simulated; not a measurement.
{"formula": "Ba2SnTe5", "space_group": "Pnma", "property": "orbital make-up of the electronic states", "method": {"name": "r²SCAN+rVV10, with Löwdin's projections of the states", "program": "our DFT code", "known_error": "In our tests on 61 crystals, our DFT code and VASP agreed within 0.05 eV on a centre and 1 point on a share nine times in ten, but another choice of orbitals often changes a share by 10 to 60% of itself, and typically moves a centre by 0.1 eV, or by 0.3 for an early metal's d and 0.7 for a metal's p."}, "notes": ["Our DFT code projects the states on free atoms' orbitals, made orthogonal by Löwdin's method, and our own script averages over energy, so counts and shares are approximate.", "A shell's centre is the mean energy of the middle 80% of its filled states, over all its element's atoms, and its marks are the means around their 10% and 90% points. Its count includes its share of the bonds, so a formally empty shell has one too.", "Energies are from the Fermi level, and states are counted down to −17 eV. A shell may have gaps between its marks, so its centre is a mean and needn't be a level. Weight in a distant band can pull a mark far out, and the centre too.", "Densities of states are of both spins, and are converged to about 5%, except beside narrow peaks and in dips. Those at the Fermi level are averaged over about 0.1 eV, so beside a steep edge they take in its tail.", "The rest of the states lies in shells that aren't named, such as most elements' outer s, or in no orbital, as between the atoms. Most metals' empty p shells aren't projected on, so their neighbours' counts and shares take in part of that weight.", "The empty d shell of Ba is projected on for the shares, and not for the counts.", "The d shell of Ba is wide enough to take in part of the neighbours' states, so its weight at the Fermi level can be too high.", "These states are calculated without spin–orbit coupling, which would split Ba 5p, Sn 5p and Te 5p."], "caution": "The crystal's structure or ground state is in some doubt; see the notes after the results.", "structure": {"cell": {"a": 6.897, "b": 24.376, "c": 6.963}, "sites": [["Ba", "8d", 0.0061, 0.0996, 0.011], ["Sn", "4c", 0.3963, 0.25, 0.0873], ["Te", "4c", 0.4902, 0.25, 0.4821], ["Te", "8d", 0.0086, 0.1459, 0.5174], ["Te", "8d", 0.1442, 0.0031, 0.643]], "relaxed_in": "r²SCAN+rVV10", "starting_structure": "a calculated one from the Materials Project"}, "values": {"filled_shells": {"Ba 5p": {"electrons_per_atom": 6.0, "centre_eV": -14.03, "lower_mark_eV": -14.2, "upper_mark_eV": -13.5}, "Sn 5s": {"electrons_per_atom": 1.4, "centre_eV": -8.85, "lower_mark_eV": -12.7, "upper_mark_eV": -6.0}, "Sn 5p": {"electrons_per_atom": 2.3, "centre_eV": null, "lower_mark_eV": null, "upper_mark_eV": -2.7}, "Te 5s": {"electrons_per_atom": 1.9, "centre_eV": -11.52, "lower_mark_eV": -12.9, "upper_mark_eV": -8.4}, "Te 5p": {"electrons_per_atom": 4.7, "centre_eV": -2.95, "lower_mark_eV": -5.3, "upper_mark_eV": -1.6}}, "states_at_the_fermi_level_per_eV_per_atom": 0.063, "mean_states_per_eV_per_atom_in_ranges_from_the_fermi_level": {"−1.5 to 0 eV": 0.2, "−0.3 to 0 eV": 0.047, "0 to 0.3 eV": 0.35, "0 to 1.5 eV": 0.37}, "shares_at_the_fermi_level_percent": {"Te 5p": 65, "Sn 5s": 15, "Ba 5d": 11, "Te 5s": 2, "Sn 5p": 2, "the rest": 4}, "states_at_the_fermi_level_per_eV_per_atom_of_its_element": {"Ba 5d": 0.028, "Sn 5s": 0.078, "Sn 5p": 0.01, "Te 5s": 0.002, "Te 5p": 0.066}}, "ground_state": {"method": "r²SCAN+rVV10", "program": "our DFT code", "energy_above_hull_meV_per_atom": 5, "magnetic_order": "none"}, "notes_on_the_results": {"notes": ["Part of Sn 5p lies far down, among the s bands, which pull its lower mark down to −11.8 eV, and can pull its centre too, which comes out at −5.36 eV, so neither is given as a value.", "Within 1.5 eV of the Fermi level the density of states, per eV and atom and averaged over about 0.1 eV, is highest (1.03) at −1.45 eV. Within 1.5 eV of the Fermi level it is lowest (0.042) at −0.05 eV.", "The remaining notes are on the crystal's structure and ground state.", "The crystal lies 5 meV per atom above another structure of this formula, in space group P2_1/c.", "The ground state's bands, in r²SCAN+rVV10, touch or overlap only slightly, and that functional can close a real gap."]}, "run_times": {"this_property": ["Our DFT code, r²SCAN+rVV10 single point with density of states, 2 runs (32 atoms, 75 k-points, 300-point k-mesh for the density of states): 5.2 to 6.0 min each on 16 vCPUs (AMD EPYC).", "Of these, the runs added for the analysis of the shells (methods run: r²SCAN+rVV10) used 83 vCPU-minutes.", "Of these, the runs added for the analysis of the Fermi level (methods run: r²SCAN+rVV10) used 96 vCPU-minutes.", "A calculation may also rest on runs that weren't added for it."]}}